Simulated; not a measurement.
{"formula": "Bi2IrO6", "space_group": "Pc", "property": "lattice thermal conductivity", "of": {"temperature_K": 300}, "method": {"name": "the phonons' Boltzmann equation with three-phonon, four-phonon and isotope scattering but none by electrons or spins, and wave-like tunnelling between branches, on forces from r²SCAN", "program": "The DFT code, phono3py 4.13 and FourPhonon 1.3, with our own scripts for the force constants", "known_error": "In our test of r²SCAN near 300 K on 7 crystals with such strongly damped phonons, it was typically a factor of 1.4 from the measured value, and mostly too low. None of those was a metal or a magnet, or held hydrogen."}, "notes": ["The crystal is taken as perfectly ordered, and any mixing of its elements on one kind of site, as in a solid solution, would usually lower the conductivity, and greatly if their masses differ widely.", "The conductivity is a mean over directions, for the perfect lattice as it is at 0 K, whether or not that survives to this temperature.", "The force constants were fitted to the forces in 136 randomly displaced supercells, without the long-range forces of Born charges, which need a gap.", "The forces are those of the antiferromagnetic state that was calculated, at 0 K. Heat that the spins carry is left out, and so is their scattering of phonons. That scattering would lower the lattice's part, above all where the spins are disordered.", "In r²SCAN the crystal has no gap, or one of under 0.1 eV. Heat that electrons carry, which is most of a good metal's, is left out, and so is their scattering of phonons. In our test, InAs, InSb and black phosphorus, whose calculated gaps are under 0.1 eV, came within 13% of their measured conductivities. Cu, TiC and θ-TaN came within 15% of the lattice's part in published calculations that have that scattering, but W was 4 times as high. Al was about 2 to 3.5 times as high as published even without it. TiN, HfN, TaC and NbC, which were checked for their high values, were 4 to 9 times as high as published lattice parts.", "The strongest bonds set the cubic forces' share, which says little of a loosely held atom.", "The carriers' medians are weighted by the heat that each mode carries, and that of the free path needn't be the product of the other two. These medians follow whichever modes still carry the heat, so more scattering can raise them.", "The carriers' speed along a direction is only its part that way, and the figures that name no direction are of the mean.", "Branches are counted from the lowest at each wavevector.", "The phonons' mesh has 405 wavevectors, and a listed mode's share of the heat is that of all its equivalent wavevectors together. The modes nearest Γ also stand for the longer waves that the mesh misses, so their shares, and those of the lowest frequencies, depend on the mesh.", "Tunnelling between branches is in the conductivity, and is left out of the shares of the heat and of the medians.", "An element's sites are numbered in the order in which the structure lists them.", "The heat capacity and the diffusivity too are the vibrations' alone.", "The supercells' electrons are smeared by 0.2 eV, which weakens any anomaly that comes from the Fermi surface.", "Wavevectors q are in the reciprocal axes of the conventional cell.", "The vibrations are calculated without spin–orbit coupling, which can shift them with such heavy atoms.", "The remaining notes are on the crystal's structure and ground state.", "Without a U, r²SCAN can turn an insulating oxide or halide with moments into a metal.", "The magnetic orders were compared without spin–orbit coupling, which is strong on Ir, and can change which is lowest.", "r²SCAN can give a metal moments that are too large, or that the real one lacks, and can choose the wrong order."], "caution": "Some of these results are doubtful; see the notes after them.", "values": {"conductivity_W_per_m_K": 2.0, "conductivity_by_axis_W_per_m_K": {"a": 1.0, "b": 2.3, "c": 2.7}, "principal_conductivities_W_per_m_K": [0.9, 2.3, 2.7], "isotopically_pure_conductivity_W_per_m_K": 2.0, "conductivity_in_100_nm_grains_W_per_m_K": 1.8, "conductivity_by_axis_within_one_100_nm_grain_W_per_m_K": {"a": 0.93, "b": 2.1, "c": 2.5}, "frequency_below_which_heat_is_carried_in_100_nm_grains_cm-1": {"50%": 80, "90%": 418}, "percent_of_heat_by_the_lowest_three_branches_in_100_nm_grains": 44, "lattice_thermal_diffusivity_mm2_per_s": 0.76, "isochoric_heat_capacity_MJ_per_m3_K": 2.6, "heat_carriers": {"median_free_path_nm": 3.4, "median_speed_km_per_s": 1.9, "median_lifetime_ps": 2.9, "percent_of_heat_capacity_that_carries_half_the_heat": 3.8}, "heat_carriers_along_the_best_direction": {"median_speed_km_per_s": 1.5, "median_lifetime_ps": 2.5, "percent_of_heat_capacity_that_carries_half_the_heat": 2.8}, "heat_carriers_along_the_worst_direction": {"median_speed_km_per_s": 1.2, "median_lifetime_ps": 6.0, "percent_of_heat_capacity_that_carries_half_the_heat": 0.35}, "frequency_below_which_heat_is_carried_cm-1": {"50%": 62, "90%": 400}, "percent_of_heat_by_frequency_cm-1": {"0 to 50": 42, "50 to 100": 20, "100 to 150": 10, "150 to 200": 5, "200 to 250": 2, "250 to 300": 4, "300 to 350": 3, "350 to 400": 5, "400 to 450": 4, "450 to 500": 3, "over 500": 3}, "percent_of_heat_by_branch": {"1": 14, "2": 23, "3": 12, "4": 3, "5": 1, "6": 1, "7 to 54": 45}, "modes_that_carry_the_most_heat": [{"branch": 2, "at": "q = (0, 0, 1/9)", "equivalent_wavevectors": 2, "frequency_cm-1": 23, "speed_km_per_s": 2.8, "lifetime_ps": 38, "percent_of_heat": 3.3}, {"branch": 2, "at": "q = (0, 1/9, 1/9)", "equivalent_wavevectors": 4, "frequency_cm-1": 26, "speed_km_per_s": 2.4, "lifetime_ps": 24, "percent_of_heat": 2.5}, {"branch": 2, "at": "q = (1/5, 0, 0)", "equivalent_wavevectors": 2, "frequency_cm-1": 21, "speed_km_per_s": 2.4, "lifetime_ps": 30, "percent_of_heat": 2.2}, {"branch": 1, "at": "q = (0, 1/9, 0)", "equivalent_wavevectors": 2, "frequency_cm-1": 19, "speed_km_per_s": 2.5, "lifetime_ps": 30, "percent_of_heat": 2.1}, {"branch": 3, "at": "q = (0, 1/9, 0)", "equivalent_wavevectors": 2, "frequency_cm-1": 28, "speed_km_per_s": 3.4, "lifetime_ps": 16, "percent_of_heat": 2.0}, {"branch": 2, "at": "q = (1/5, 0, −1/9)", "equivalent_wavevectors": 2, "frequency_cm-1": 27, "speed_km_per_s": 2.5, "lifetime_ps": 20, "percent_of_heat": 1.5}, {"branch": 2, "at": "q = (1/5, 1/9, −1/9)", "equivalent_wavevectors": 4, "frequency_cm-1": 27, "speed_km_per_s": 2.2, "lifetime_ps": 13, "percent_of_heat": 1.2}, {"branch": 2, "at": "q = (0, 1/9, 0)", "equivalent_wavevectors": 2, "frequency_cm-1": 21, "speed_km_per_s": 2.5, "lifetime_ps": 17, "percent_of_heat": 1.1}], "heat_capacity_weighted_anharmonic_linewidth_percent_of_frequency": 4.4, "cubic_forces_at_classical_thermal_displacements_percent_of_harmonic": 15, "four_phonon_percent_of_heat_carrying_phonons_scattering": 10, "tunnelling_percent_of_conductivity": 28}, "structure": {"cell": {"a": 8.783, "b": 5.273, "c": 5.273, "beta": 106.88}, "sites": [["Bi", "2a", 0, 0.2373, 0], ["Bi", "2a", 0.3157, 0.2637, 0.6532], ["Ir", "2a", 0.6539, 0.2494, 0.2643], ["O", "2a", 0.1525, 0.0076, 0.8086], ["O", "2a", 0.159, 0.4916, 0.3129], ["O", "2a", 0.4325, 0.3274, 0.1432], ["O", "2a", 0.6019, 0.0486, 0.5361], ["O", "2a", 0.6997, 0.4483, 0.9863], ["O", "2a", 0.874, 0.1717, 0.3788]], "relaxed_in": "r²SCAN", "starting_structure": "a guess, made by putting other elements into another crystal's structure, and relaxing or resizing it with learned potentials"}, "ground_state": {"method": "r²SCAN", "program": "dft", "energy_above_hull_meV_per_atom": 16, "magnetic_order": "antiferromagnetic"}, "notes_on_the_results": {"notes": ["The direction of the lowest principal value lies along the normal to b and c.", "The conductivity would be 9% higher without four-phonon scattering, and 2% lower in the relaxation-time approximation.", "Our own correction for the longest sound waves, which phono3py's mesh samples poorly, gives 7% of the conductivity.", "The grains' walls are taken to scatter every phonon. The conductivity in grains includes 0.55 W/(m K) of tunnelling, which was calculated again with the walls' scattering added to the modes' widths. The values by axis within one grain include tunnelling.", "Tunnelling isn't calculated again for the mean values without four-phonon scattering and with one isotope of each element, but is held at 0.55 W/(m K).", "By the fitted force constants, the lowest optical mode at Γ is 42 cm⁻¹, moving the atoms mostly along c, with 49% of its kinetic energy on Ir, 36% on Bi (18% on Bi1 and 18% on Bi2) and 16% on O; and the lowest mode of the waves that double the cell, at q = (1/2, 0, 0), is 24 cm⁻¹, moving the atoms mostly along c, with 82% of its kinetic energy on Bi (44% on Bi1 and 38% on Bi2) and 10% on Ir. Under 40 cm⁻¹ the fit can be off by tens of cm⁻¹, and can hide a weak instability. A mode can be low because its atoms are heavy, so these shares needn't show which atom is held most loosely.", "At 300 K its phonons are strongly damped. Heat then also shifts their frequencies, which is left out, and can change the value by a third or more.", "A separate calculation of its harmonic spectrum, by frozen waves, found no imaginary mode at its own wavevectors.", "The remaining notes are on the crystal's structure and ground state.", "Learned potentials relaxed some other structures of this formula and put them higher, and DFT didn't calculate them, so one may still be lower.", "Spin–orbit coupling takes the ground state's density of states at the Fermi level from 0.07 to 0.17 per eV per atom."]}, "run_times": {"this_property": ["Drawing of randomly displaced supercells: 4 s on 4 vCPUs (AMD EPYC).", "r²SCAN single point, 146 runs (spin-polarised): from 51 s (54 atoms, 30 k-points) to 5.9 min (90 atoms, 30 k-points) on 16 vCPUs (AMD EPYC), summing to 5.5 h.", "phono3py and FourPhonon, phonon Boltzmann transport with three-phonon scattering and randomly sampled four-phonon processes, after a fit of force constants to given forces (18 atoms, 405 three-phonon q-points): 11 min on 16 vCPUs (Intel Xeon).", "Together these used 91 vCPU-hours."]}}